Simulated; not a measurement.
{"material": "amorphous SiO₂/largely crystalline HfO₂ with an oxide layer of 75% Ta and 25% Lu", "family": "dipole layers between amorphous silica and largely crystalline hafnia", "design": {"dopant": "Lu", "codopant": "Ta", "share": 75}, "added_cations_1e14_per_cm2": {"Lu": 1.81, "Ta": 5.44}, "method": "Learned potentials made this structure. NEP89 quenched the two films, and PET-MAD relaxed them, and then, with every mass set to 25 u, melted the middle of the stack at 5000 K, held it at 3200 K for 4.5 ps, cooled it to 1400 K in 9 ps and then to 100 K, and relaxed it. r²SCAN in our DFT code at 500 eV (PAW, Γ point, dipole correction) then relaxed it for up to 12 steps, towards 0.12 eV/Å. Atoms tagged 0 stayed where the potentials put them, and those tagged 2 moved as one body. The undoped stacks' and crystalline oxides' values were calculated beforehand in our DFT code, with the same PAW files. A threshold shift is the vacuum step of a blank, which is the same stack with a layer of HfO₂, less this stack's.", "check_against_measurements": {"summary": "This method missed its check against measured shifts twice. At first, against the stack with no layer, only three of La, Al, Y, Mg and Sc had the right sign, where four were asked. The blank was brought in after that, and Ti, Ta, Sr and three lanthanides were tried, the last with Y standing in for them in the melt. Differences between layers were then 0.32 V off (root mean square), where 0.25 was allowed and predicting no change gives 0.44. Against the blank, ten of the 11 shifts were too negative, and two of the three measured as positive weren't reproduced. The most negative shift was about twice the largest reported for it, and for the four new elements with negative measured shifts, differences were no better than predicting none. So the check supports a large change's direction, and not its size. Most measured doses are unknown, and two values are inferred from abstracts. The other elements, and the gap, thickness and energy, are unchecked.", "properties": {"threshold shift": {"bar": "missed, with differences between layers 0.32 V off, where 0.25 was allowed and predicting no change gives 0.44, and two of three measured positive shifts not reproduced", "least_change_taken_as_resolved": "0.75 V"}}}, "limits": "There is no silicon channel, gate metal or fixed charge, and the layer was put at the interface by hand. The potentials have no explicit long-range electrostatics. PET-MAD's energies favour large dipoles more than r²SCAN's do, so it probably exaggerates differences between layers. The slab's free faces can set its gap. The melt's height is fixed by an assumed volume for each oxide, which the added thickness mostly repeats.", "zero_of_the_shifts": "The blank only adds HfO₂ to HfO₂, which should shift nothing, yet its vacuum step lies 0.26 ± 0.05 V from that of the stack with no layer, for an unknown cause. So the zero of these shifts is unsure by about that much, and those from the blank were mostly more negative than the measured ones.", "cells": 127, "threshold_shift_V": {"mean": 0.035, "standard_error": 0.078}, "added_thickness_angstrom": {"mean": 3.111, "standard_error": 0.023}, "slab_gap_r2SCAN_plus_HSE06_opening_eV": {"mean": 4.727, "standard_error": 0.052}, "energy_per_cation_from_crystalline_oxide_eV": {"mean": 0.155, "standard_error": 0.03}, "single_cells_shifts_V": [0.66, -0.59, -1.34, 0.01, 0.43, 1.3, -0.21, 1.74, 1.41, -0.79, 0.84, -0.16, 0.79, 0.72, 0.37, 0.3, -0.74, -0.89, 1.35, 0.26, 0.35, 0.7, 0.5, 0.77, 0.69, 0.19, -0.77, -2.25, 0.44, -0.12, -0.31, -1.6, 1.32, 0.13, -1.53, -0.49, 0.4, 0.1, -0.82, -0.3, 0.74, 0.41, 0.97, -1.41, -0.14, 1.11, 0.86, 1.43, -0.45, 0.93, 1.19, 0.23, 0.11, 0.17, 0.03, 0.04, 0.06, 0.37, -1.12, -0.43, -0.29, 1.74, -0.29, -0.74, -0.98, 0.44, -0.46, -1.25, -0.32, -1.21, -0.14, -0.43, -0.31, 0.7, -0.9, 0.31, 0.26, -0.91, 0.05, -0.61, 1.44, 0.71, -0.92, -0.16, -0.06, -0.15, 0.76, 0.09, -0.09, -0.69, -0.72, 1.2, 1.74, -0.82, 0.45, -1.46, 0.21, -0.96, -0.31, -0.51, -2.4, 0.31, 0.01, 2.34, 0.16, 0.31, -0.8, 0.83, -1.12, 0.41, 0.43, 1.86, -1.06, -0.14, 0.14, -0.15, -0.88, -0.57, 0.73, 0.25, 0.93, 2.29, 0.28, -0.91, 0.55, -0.41, -1.4], "report": "Means over 127 cells, each ± its standard error. Of its oxygens, 38% also bind Si and 41% Hf. Its depths have a standard deviation of 1.8 Å.\nTa: effective coordination number 4.9, with Ta–O bonds of 1.93 Å. Of its oxygens, 25% also bind Si and 55% Hf. Its depths have a standard deviation of 1.8 Å.\nAgainst the stack with no layer, Si–O–Si bridges change by −1.2 ± 0.2 a cell, and oxygens on just one Si by +2.5 ± 0.4. Against the blank, whose HfO₂ itself opens about two bridges, they change by +0.8 ± 0.2 and −1.6 ± 0.4.\nThickness added to the stack with no layer: +3.11 ± 0.02 Å. The melt was held 3.03 Å taller, by an assumed 41.8 Å³ for each added cation with its oxygen, so this thickness mostly repeats an input.\nGap of the whole slab: 4.73 ± 0.05 eV, against 5.10 in the blank. It is r²SCAN's mean of 3.62 eV, plus the 1.11 eV that HSE06 adds in 4 of the cells.\nIn r²SCAN the highest filled state lies 93% on O, with 24% in the two unmelted outer layers. In r²SCAN the lowest empty state lies 46% on Ta, 37% on O, 15% on Hf, with 15% in the two unmelted outer layers. A state's shares are as our DFT code divides it among the atoms, and another division would give other shares.\nEnergy to take in a cation from Lu₂O₃ (space group 206, relaxed in r²SCAN in VASP) and Ta₂O₅ (space group 15, relaxed in r²SCAN in VASP): +0.16 ± 0.03 eV. It includes what the fast quench leaves in the glass.\nr²SCAN's root mean square force on the melted atoms was 0.21 eV/Å before it relaxed them. The largest force left in a cell has a median of 0.10 eV/Å, and is at most 2.55.", "run_times": ["melt and quench of 2 cells with the learned potential PET-MAD, 64 runs (170 atoms): 3,289 to 6,056 s each on 4 vCPUs (AMD EPYC, Intel Xeon).", "r²SCAN relaxation in our DFT code, 127 runs (170 atoms): 133 to 1,243 s each on 16 vCPUs (AMD EPYC, Intel Xeon).", "HSE06 single point in our DFT code, 4 runs (170 atoms): 658 to 1,104 s each on 16 vCPUs (AMD EPYC, Intel Xeon)."]}